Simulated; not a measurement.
{"formula": "EuHgSn", "space_group": "P6_3mc", "property": "plasma frequency and Fermi velocity", "method": {"name": "r²SCAN", "program": "The DFT code and BoltzTraP2 26.3.1", "known_error": "In our tests on 28 metals, its plasma frequencies missed the measured ones by 13% in the median and were mostly too high, most of all in the magnets Fe and FeSn, at 1.7 and 2.6 times the measured."}, "notes": ["BoltzTraP2 interpolated the bands from 1596 irreducible k-points. The sums over the Fermi surface are at 300 K, without spin–orbit coupling. The plasma frequency is Drude's, unscreened. All electrons are taken to have one mean free path λ, which isn't calculated. Correlations that make electrons heavier are left out.", "These are the figures of the magnetic order that is given, and can change much with that order.", "The remaining notes are on the crystal's structure and ground state.", "r²SCAN puts Eu's filled 4f levels too high, which narrows the gap of a compound of divalent Eu or closes it, and its volume can be 5% too small.", "r²SCAN can choose the wrong magnetic order in a metal."], "caution": "The crystal's structure or ground state is in some doubt; see the notes after the results.", "structure": {"cell": {"a": 4.919, "c": 7.916}, "sites": [["Eu", "2a", 0, 0, 0], ["Hg", "2b", "1/3", "2/3", 0.1946], ["Sn", "2b", "1/3", "2/3", 0.7841]], "relaxed_in": "r²SCAN", "starting_structure": "a calculated one from the Materials Project"}, "values": {"plasma_frequency_eV": 1.55, "rms_fermi_velocity_1e5_m_per_s": 4.36, "resistivity_times_mean_free_path_1e-16_ohm_m2": 96.3, "lowest_plasma_frequency_eV": 1.12, "highest_plasma_frequency_eV": 1.72, "resistivity_times_mean_free_path_along_best_axis_1e-16_ohm_m2": 79.7, "resistivity_times_mean_free_path_along_worst_axis_1e-16_ohm_m2": 165, "spin_polarisation_of_current_percent": 35}, "ground_state": {"method": "r²SCAN", "program": "dft", "energy_above_hull_meV_per_atom": 0, "magnetic_order": "ferromagnetic", "kind_of_order_is_decided_in_this_method": false}, "notes_on_the_results": {"notes": ["The plasma frequency is 1.72 eV in the ab plane and 1.12 along c, with a root mean square of 1.55.", "The resistivity times λ is 79.7 × 10⁻¹⁶ Ω m² in the ab plane and 165 along c, with a harmonic mean of 96.3.", "The mean plasma frequency is 1.27 eV for the majority spin and 0.88 eV for the minority spin, which add in squares. In these sums the two spins have 0.11 and 0.03 states per eV and atom, with root-mean-square velocities of 3.99 and 5.68 × 10⁵ m/s. With one relaxation time, the current's spin polarisation is 35%, in favour of the majority spin.", "The remaining notes are on the crystal's structure and ground state.", "Learned potentials relaxed some other structures of this formula and put them higher, and DFT didn't calculate them, so one may still be lower.", "The magnetic order is undecided, since the lowest states are too close to rank with confidence.", "Spin–orbit coupling takes the ground state's density of states at the Fermi level from 0.14 to 0.18 per eV per atom."]}, "run_times": {"this_property": ["r²SCAN single point with band energies, 10 runs (6 atoms, 800 k-points, spin-polarised): from 20 s (bands at 56 k-points) to 56 s (bands at 798 k-points) on 16 vCPUs (AMD EPYC), summing to 6.7 min.", "BoltzTraP2, band interpolation and Boltzmann transport, 5 runs (6 atoms, 20 bands): from 12 s (56 irreducible k-points) to 50 s (1,596 irreducible k-points) on 4 vCPUs (AMD EPYC), summing to 1.9 min.", "Together these used 1.9 vCPU-hours."]}}